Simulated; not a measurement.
{"formula": "Sr3Gd4O9", "space_group": "R3", "property": "lattice thermal conductivity", "of": {"temperature_K": 300}, "method": {"name": "the phonons' Boltzmann equation with three-phonon, four-phonon and isotope scattering but none by spins, and wave-like tunnelling between branches, on forces from r²SCAN", "program": "The DFT code, phono3py 4.13 and FourPhonon 1.3, with our own scripts for the force constants", "known_error": "In our test of r²SCAN near 300 K on 7 crystals with such strongly damped phonons, it was typically a factor of 1.4 from the measured value, and mostly too low. None of those was a metal or a magnet, or held hydrogen."}, "notes": ["The crystal is taken as perfectly ordered, and any mixing of its elements on one kind of site, as in a solid solution, would usually lower the conductivity, and greatly if their masses differ widely.", "The conductivity is a mean over directions, for the perfect lattice as it is at 0 K, whether or not that survives to this temperature.", "The force constants were fitted to the forces in 92 randomly displaced supercells, with Born charges found by perturbation theory with PBEsol, on the crystal as relaxed in that.", "The forces are those of the ferrimagnetic state that was calculated, at 0 K. Heat that the spins carry is left out, and so is their scattering of phonons. That scattering would lower the lattice's part, above all where the spins are disordered. In our test at 300 K, MnF₂, MnO and MnTe, and NiO and Fe₂O₃ with a U, came out at 0.7 to 1.4 times their measured conductivities, but Cr₂O₃ at 3.4 times.", "The strongest bonds set the cubic forces' share, which says little of a loosely held atom.", "The carriers' medians are weighted by the heat that each mode carries, and that of the free path needn't be the product of the other two. These medians follow whichever modes still carry the heat, so more scattering can raise them.", "Branches are counted from the lowest at each wavevector.", "The phonons' mesh has 441 wavevectors, and a listed mode's share of the heat is that of all its equivalent wavevectors together. The modes nearest Γ also stand for the longer waves that the mesh misses, so their shares, and those of the lowest frequencies, depend on the mesh.", "Tunnelling between branches is in the conductivity, and is left out of the shares of the heat and of the medians.", "The grains' walls are taken to scatter every phonon. The values by axis within one grain have the bulk crystal's tunnelling.", "An element's sites are numbered in the order in which the structure lists them.", "The heat capacity and the diffusivity too are the vibrations' alone.", "Wavevectors q are in the reciprocal axes of the conventional cell.", "The remaining notes are on the crystal's structure and ground state.", "The gap in r²SCAN is typically 20 to 30% too narrow, by our tests.", "r²SCAN can choose the wrong magnetic order, or give one to a crystal that really has none."], "caution": "Some of these results are doubtful; see the notes after them.", "values": {"conductivity_W_per_m_K": 2.1, "conductivity_by_axis_W_per_m_K": {"a": 2.1, "b": 2.1, "c": 2.0}, "isotopically_pure_conductivity_W_per_m_K": 2.1, "conductivity_in_100_nm_grains_W_per_m_K": 1.6, "conductivity_by_axis_within_one_100_nm_grain_W_per_m_K": {"a": 1.7, "b": 1.7, "c": 1.4}, "frequency_below_which_heat_is_carried_in_100_nm_grains_cm-1": {"50%": 50, "90%": 172}, "percent_of_heat_by_the_lowest_three_branches_in_100_nm_grains": 68, "lattice_thermal_diffusivity_mm2_per_s": 0.96, "isochoric_heat_capacity_MJ_per_m3_K": 2.14, "heat_carriers": {"median_free_path_nm": 32, "median_speed_km_per_s": 2.6, "median_lifetime_ps": 9.3, "percent_of_heat_capacity_that_carries_half_the_heat": 0.34}, "frequency_below_which_heat_is_carried_cm-1": {"50%": 48, "90%": 135}, "percent_of_heat_by_frequency_cm-1": {"0 to 25": 21, "25 to 50": 40, "50 to 75": 17, "75 to 100": 8, "100 to 125": 3, "125 to 150": 2, "150 to 175": 2, "175 to 200": 1, "200 to 225": 1, "225 to 250": 0, "over 250": 5}, "percent_of_heat_by_branch": {"1": 17, "2": 29, "3": 31, "4": 1, "5": 2, "6": 2, "7 to 48": 17}, "modes_that_carry_the_most_heat": [{"branch": 3, "at": "q = (0, 0, 1/3)", "equivalent_wavevectors": 2, "frequency_cm-1": 25, "speed_km_per_s": 5.7, "lifetime_ps": 78, "percent_of_heat": 9.8}, {"branch": 3, "at": "q = (1/7, 0, 0)", "equivalent_wavevectors": 6, "frequency_cm-1": 48, "speed_km_per_s": 5.0, "lifetime_ps": 11, "percent_of_heat": 8.2}, {"branch": 2, "at": "q = (1/7, 0, 0)", "equivalent_wavevectors": 6, "frequency_cm-1": 24, "speed_km_per_s": 2.6, "lifetime_ps": 40, "percent_of_heat": 8.0}, {"branch": 3, "at": "q = (1/7, 0, 1/3)", "equivalent_wavevectors": 6, "frequency_cm-1": 52, "speed_km_per_s": 4.9, "lifetime_ps": 7.4, "percent_of_heat": 4.4}, {"branch": 3, "at": "q = (0, 1/7, 1/3)", "equivalent_wavevectors": 6, "frequency_cm-1": 51, "speed_km_per_s": 4.8, "lifetime_ps": 6.9, "percent_of_heat": 3.9}, {"branch": 1, "at": "q = (0, 1/7, 1/3)", "equivalent_wavevectors": 6, "frequency_cm-1": 26, "speed_km_per_s": 2.5, "lifetime_ps": 20, "percent_of_heat": 3.1}, {"branch": 2, "at": "q = (0, 1/7, 1/3)", "equivalent_wavevectors": 6, "frequency_cm-1": 28, "speed_km_per_s": 3.0, "lifetime_ps": 13, "percent_of_heat": 2.9}, {"branch": 1, "at": "q = (1/7, 0, 1/3)", "equivalent_wavevectors": 6, "frequency_cm-1": 25, "speed_km_per_s": 2.5, "lifetime_ps": 19, "percent_of_heat": 2.9}], "heat_capacity_weighted_anharmonic_linewidth_percent_of_frequency": 4.9, "cubic_forces_at_classical_thermal_displacements_percent_of_harmonic": 15, "four_phonon_percent_of_heat_carrying_phonons_scattering": 11, "tunnelling_percent_of_conductivity": 25}, "structure": {"cell": {"a": 6.008, "c": 25.688}, "sites": [["Sr", "3a", 0, 0, 0], ["Sr", "3a", 0, 0, 0.1771], ["Sr", "3a", 0, 0, 0.5693], ["Gd", "3a", 0, 0, 0.3076], ["Gd", "3a", 0, 0, 0.4333], ["Gd", "3a", 0, 0, 0.7433], ["Gd", "3a", 0, 0, 0.8717], ["O", "9b", 0.0201, 0.6239, 0.0361], ["O", "9b", 0.0665, 0.3369, 0.9226], ["O", "9b", 0.0713, 0.732, 0.4825]], "relaxed_in": "r²SCAN", "starting_structure": "a guess, made by putting other elements into a known structure and scaling its cell"}, "ground_state": {"method": "r²SCAN", "program": "dft", "energy_above_hull_meV_per_atom": 75, "magnetic_order": "ferrimagnetic", "kind_of_order_is_decided_in_this_method": false}, "notes_on_the_results": {"notes": ["The conductivity would be 10% higher without four-phonon scattering, and unchanged in the relaxation-time approximation.", "Our own correction for the longest sound waves, which phono3py's mesh samples poorly, gives 11% of the conductivity.", "Tunnelling isn't calculated again for the mean values without four-phonon scattering, with one isotope of each element and in grains, but is held at 0.52 W/(m K).", "By the fitted force constants, the lowest optical mode at Γ is 74 cm⁻¹, moving the atoms mostly along c, with 75% of its kinetic energy on Sr (72% on Sr3) and 20% on Gd (11% on Gd4); and the lowest mode of the waves that double the cell, at q = (0, 0, 3/2), is 37 cm⁻¹, moving the atoms mostly perpendicular to c, with 52% of its kinetic energy on Gd (29% on Gd4 and 18% on Gd1), 32% on Sr (14% on Sr3 and 13% on Sr2) and 16% on O. Under 40 cm⁻¹ the fit can be off by tens of cm⁻¹, and can hide a weak instability.", "At 300 K its phonons are strongly damped. Heat then also shifts their frequencies, which is left out, and can change the value by a third or more.", "A separate calculation of its harmonic spectrum, by frozen waves, found no imaginary mode at its own wavevectors.", "The remaining notes are on the crystal's structure and ground state.", "The magnetic order is undecided, since the lowest states are too close to rank with confidence. Its opposed Gd moments are equal, as in an antiferromagnet, and it counts as ferrimagnetic only because no symmetry relates their sites."]}, "run_times": {"this_property": ["Drawing of randomly displaced supercells: 2 s on 4 vCPUs (Intel Xeon).", "r²SCAN single point, 96 runs (spin-polarised): from 12 s (48 atoms, 4 k-points) to 95 s (80 atoms, 2×2×2 k-mesh) on 16 vCPUs (AMD EPYC), summing to 51 min.", "PBEsol single point (16 atoms, 32 k-points, spin-polarised): 15 s on 4 vCPUs (AMD EPYC).", "PBEsol single point (16 atoms, 196 k-points, spin-polarised): 15 s on 16 vCPUs (AMD EPYC).", "PBEsol relaxation (16 atoms, 32 k-points, spin-polarised, 7 steps): 23 s on 4 vCPUs (AMD EPYC).", "PBEsol single point with band energies, 2 runs (16 atoms, 196 k-points, spin-polarised): 25 s (bands at 51 k-points) and 50 s (bands at 25 k-points) on 16 vCPUs.", "PBEsol DFPT permittivity and Born charges with their ground state (16 atoms, 81 k-points, 200-point k-mesh for the field's response in a reduced basis, spin-polarised): 5.1 min on 16 vCPUs (AMD EPYC).", "phono3py and FourPhonon, phonon Boltzmann transport with three-phonon scattering and randomly sampled four-phonon processes, after a fit of force constants to given forces (16 atoms, 441 three-phonon q-points): 4.1 min on 16 vCPUs (Intel Xeon).", "Together these used 17 vCPU-hours."]}}